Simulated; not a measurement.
{"formula": "SbAsSe3", "space_group": "Pnma", "property": "point defect", "of": {"defect": "Se on As's site"}, "method": {"name": "HSE06 supercell at one k-point, with the atoms held where r²SCAN+rVV10 left them after a search in PBEsol, and corrected for its size", "program": "VASP 6.6.1, with our DFT code for the band gap and the permittivities, and pydefect 0.10.1 for the correction"}, "notes": ["Charges from +1 to −1 were calculated, in a supercell of 60 atoms whose images lie 9.6 Å apart. There, at one mean-value k-point, away from Γ, VASP relaxed eleven defect structures with PBEsol, and then, with r²SCAN+rVV10, the best at each charge that the defect held. A relaxation stops, often at its first step in the second functional, once it is predicted to gain under 4 meV more in the first or 8 meV in the second, and that gain is counted. One that runs out of steps may have up to 50 meV left. The size correction (after Kumagai and Oba) uses a static permittivity of 23 to 132 by axis.", "Only the nearest neighbours are listed, so longer bonds may be left out.", "The remaining notes are on the crystal's structure and ground state.", "Without spin–orbit coupling, a narrow gap in r²SCAN+rVV10 of a compound of Sb, Te, Hg or Tl can be too wide as well as too narrow."], "values": {"host_band_gap_eV": 0.93, "stable_charges": [1, -1], "further_charges_may_be_stable": true, "transition_levels": [{"charges": "+1/-1", "above_valence_band_eV": 0.53, "below_conduction_band_eV": 0.4}]}, "structure": {"cell": {"a": 9.62, "b": 3.872, "c": 13.866}, "sites": [["Sb", "4c", 0.0293, 0.25, 0.1361], ["As", "4c", 0.1468, 0.25, 0.555], ["Se", "4c", 0.1656, 0.25, 0.9725], ["Se", "4c", 0.2991, 0.25, 0.7099], ["Se", "4c", 0.5023, 0.25, 0.1199]], "relaxed_in": "r²SCAN+rVV10", "starting_structure": "a calculated one from the Alexandria database"}, "ground_state": {"method": "r²SCAN+rVV10", "program": "our DFT code", "energy_above_hull_meV_per_atom": 14, "magnetic_order": "none"}, "notes_on_the_results": {"notes": ["VASP then ran HSE06 on three of the defect's structures and on the perfect cell, with the atoms held. Those are the states that were stable in r²SCAN or might become so, and the hybrid hasn't tested any other charge. The valence-band top is the perfect cell's highest level, moved by r²SCAN's step from its k-point to the true top, and the gap of 0.9 eV is HSE06's by our DFT code. These values leave out spin–orbit coupling, which narrows the ground state's gap by 0.03 eV.", "As the Fermi level rises through the gap, the defect's charge goes from +1 to −1. (+1/−1) lies 0.53 eV above the valence-band top and 0.40 eV below the conduction-band bottom. It takes more than one electron at once, but there the charge 0 lies 0.10 eV higher, so near that a negative U isn't shown.", "Counting from the valence-band top, the study from r²SCAN+rVV10's energies, in the same gap, has (+1/−1) at 0.56 eV.", "At a charge of +1, it has 6 Se at 2.50 to 2.86 Å, where As had 6 Se at 2.57 to 2.88 Å. At a charge of −1, it has 4 Se at 2.38 to 3.08 Å, where As had 6 Se at 2.57 to 2.88 Å (of which 2 Se are now 3.13 to 3.20 Å away), and lies 0.4 Å off the site."], "on_the_method": {"known_error": "This sort of defect wasn't checked systematically, but donors' levels deeper than 0.1 eV were 0.3 eV from measured ones on average, and anion vacancies' 0.5 eV."}}, "run_times": {"this_property": ["Our DFT code, r²SCAN single point, 2 runs (20 atoms): 14 s (20 k-points) and 42 s (72 k-points) on 4 vCPUs.", "Our DFT code, r²SCAN single point with band energies (20 atoms, 48 k-points, bands at 75 k-points): 3 s on one H100 GPU.", "Our DFT code, r²SCAN single point with band energies, 4 runs (20 atoms, 48 k-points): from 17 s (bands at 17 k-points) to 67 s (bands at 24 k-points) on 4 vCPUs, summing to 2.1 min.", "Our DFT code, HSE06 single point with band energies (20 atoms, 32 k-points, bands at 9 k-points): 10 min on 32 vCPUs (Intel Xeon).", "Our DFT code, r²SCAN single point with band energies (20 atoms, 48 k-points, bands at 4 k-points): 35 s on 4 vCPUs (Intel Xeon 6975P-C).", "Our DFT code, r²SCAN DFPT Γ-point phonons, permittivity and Born charges with their ground state (20 atoms, 72 k-points, further k-points of its own for the field's response): 14 s on one H100 GPU.", "pydefect, finite-size charge corrections, 12 runs: 2 to 4 s each on 4 vCPUs (AMD EPYC), summing to 29 s.", "Its runs, timed or not, include those on the perfect crystal, and the semilocal search for the defect's structures."]}}